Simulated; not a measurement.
{"formula": "K3AcU2Te6", "space_group": "C2/m", "property": "effective masses", "method": {"name": "r²SCAN+rVV10 without spin–orbit coupling or phonons, as the bare bands' conductivity masses, averaged over each edge's carriers at 300 K", "program": "The DFT code and BoltzTraP2 26.3.1"}, "notes": ["A carrier's mass is the harmonic mean over directions.", "The distance to the next band is the least at one k-point, among the states within 0.1 eV of the edge.", "A density-of-states mass is that of one band with both spins which would hold as many carriers.", "Spin–orbit coupling splits a degenerate valence top, and can make the holes' density-of-states mass lighter.", "The moments are held in their order, which a real crystal may have lost at 300 K. Another order, even of nearly the same energy, can halve or double a heavy mass.", "Values are capped at 50 mₑ. A heavier mass is only rough, and the interpolation's noise can make it far too light.", "In reality an actinide's 5f bands are much changed by spin–orbit coupling and by correlation, which are left out, so the figures for any edge that is made of them are only a rough guide.", "Coordinates of k are in the reciprocal axes of the conventional cell.", "The remaining notes are on the crystal's structure and ground state.", "A partly filled 5f shell has several states in r²SCAN, and a calculation can end in one that is up to 0.1 eV per atom above the lowest, with another gap and another ranking of the magnetic orders.", "The ground state's moments on uranium are the spins alone, without the orbital moments that spin–orbit coupling brings. The real moments on uranium, and their order, may be quite different, or they may vanish.", "The ground state's two gaps alone don't show whether spin–orbit coupling has inverted the bands.", "With spin–orbit coupling a gap in r²SCAN+rVV10 is usually too narrow, unless the bands are inverted, so it needn't be nearer the real one than the gap without.", "r²SCAN+rVV10 can choose the wrong magnetic order, or give one to a crystal that really has none."], "caution": "Some of these results are doubtful; see the notes after them.", "values": {"electron_mass_mₑ": 0.44, "electron_masses_by_direction_mₑ": {"along b": 0.37, "at 3° from a": 0.39, "at 3° from the normal to the ab plane": 0.66}, "electron_density_of_states_mass_mₑ": 0.69, "effective_density_of_conduction_states_at_300_K_per_cm3": 1.4e+19, "conduction_bottom_at": "zone-boundary point k = (0, 1, 0)", "distance_to_the_next_conduction_band_of_its_spin_eV": 0.22, "distance_to_the_conduction_bottom_of_the_other_spin_eV": 0.3, "hole_mass_mₑ": 8.7, "hole_masses_by_direction_mₑ": {"along a": 5.7, "along b": 6.0, "normal to the ab plane": "over 50"}, "hole_density_of_states_mass_mₑ": 10, "effective_density_of_valence_states_at_300_K_per_cm3": 8.5e+20, "valence_top_at": "near k = (0.65, 0, −0.32)", "distance_to_the_next_valence_band_of_its_spin_eV": 0.0, "distance_to_the_valence_top_of_the_other_spin_eV": 1.51}, "structure": {"cell": {"a": 8.1, "b": 14.03, "c": 8.544, "beta": 108.45}, "sites": [["K", "2a", 0, 0, 0], ["K", "4g", 0, 0.3364, 0], ["Ac", "2d", 0, 0.5, 0.5], ["U", "4h", 0, 0.1671, 0.5], ["Te", "4i", 0.2291, 0, 0.7207], ["Te", "8j", 0.2463, 0.3279, 0.7217]], "relaxed_in": "r²SCAN+rVV10", "starting_structure": "a calculated one from the Alexandria database"}, "ground_state": {"method": "r²SCAN+rVV10", "program": "dft", "energy_above_hull_meV_per_atom": 5, "magnetic_order": "ferromagnetic", "kind_of_order_is_decided_in_this_method": false}, "notes_on_the_results": {"notes": ["Spin–orbit coupling, which is left out, takes much of r²SCAN+rVV10's gap, so the real masses may be far from these, and even several times lighter.", "Holes, whose edge lies at a point near k = (0.65, 0, −0.32): 5.73 mₑ along a, 6.01 along b and 190 normal to the ab plane, with a harmonic mean of 8.67. Their density-of-states mass, that of one band with both spins which would hold as many carriers as all their valleys do, is 10.5 mₑ. Two bands of one spin meet at the edge, to within 5 meV. The other spin's edge lies about 1.51 eV lower.", "HSE06 puts the conduction bottom at zone-boundary point k = (0.5, 0.5, −0.5), so the electrons' masses may differ from these.", "HSE06 puts the valence top at Γ, so the holes' masses may differ from these.", "The gap of these bands, 0.43 eV, is well under HSE06's, 0.93, so their edges may be other states than the real ones, or have other shapes.", "The remaining notes are on the crystal's structure and ground state.", "The magnetic order is undecided, since the lowest states are too close to rank with confidence.", "The gap depends on the order: in r²SCAN+rVV10 and on the same k-points, another state, with opposed spins and no net moment, has a gap that is 0.10 eV wider.", "In r²SCAN+rVV10, a gap as narrow as this crystal's is often half the real one, or less."], "on_the_method": {"known_error": "We have no test on magnets or on bands as narrow as its holes', whose masses depend strongly on the functional, and whose real carriers often hop as small polarons."}}, "run_times": {"this_property": ["r²SCAN+rVV10 single point with band energies, 7 runs (12 atoms, 100 k-points, spin-polarised): from 5.4 min (bands at 39 k-points) to 9.7 min (bands at 261 k-points) on 16 vCPUs (Intel Xeon), summing to 58 min.", "BoltzTraP2, band interpolation and Boltzmann transport (12 atoms, 11 bands, 744 irreducible k-points): 34 s on 4 vCPUs (AMD EPYC).", "Together these used 16 vCPU-hours."]}}